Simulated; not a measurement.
{"formula": "LuAgSe2", "space_group": "P2_12_12_1", "property": "spin–orbit splittings at the band edges", "method": {"name": "r²SCAN with spin–orbit coupling", "program": "dft", "known_error": "In our tests on 11 semiconductors with no atom heavier than tellurium, r²SCAN's split-off energies were typically 5% under the measured ones (in Carrier and Wei, arXiv:cond-mat/0403409), while its gaps are usually too narrow, and its spin splittings have had only one test against measurement (Sakano et al., arXiv:1205.3005)."}, "notes": ["The bands, and so the gap, were made self-consistent with spin–orbit coupling, with no atom moved.", "The remaining notes are on the crystal's structure and ground state.", "r²SCAN puts Cu's and Ag's filled d levels too high, so such a compound's gap is typically 0.6 to 1.1 eV too narrow, and can close."], "structure": {"cell": {"a": 4.143, "b": 6.815, "c": 13.558}, "sites": [["Ag", "4a", 0.013, 0.2081, 0.377], ["Lu", "4a", 0.2283, 0.7109, 0.3711], ["Se", "4a", 0.2274, 0.585, 0.7261], ["Se", "4a", 0.2323, 0.9827, 0.528]], "relaxed_in": "r²SCAN", "starting_structure": "a calculated one from the Materials Project"}, "values": {"r²SCAN_gap_without_the_coupling_eV": 1.61, "r²SCAN_gap_with_the_coupling_eV": 1.6, "valence_top_at": "Γ", "conduction_bottom_at": "Γ", "valence_spin_splitting_meV": 0, "valence_spin_splitting_coefficient_α_eV_Å": 0.14, "conduction_spin_splitting_meV": 0, "conduction_spin_splitting_coefficient_α_eV_Å": 0.13}, "ground_state": {"method": "r²SCAN", "program": "dft", "energy_above_hull_meV_per_atom": 6, "magnetic_order": "none"}, "notes_on_the_results": {"notes": ["Without the coupling, the conduction edge at Γ has three levels within 295 meV. With it, the second pair of levels there lies 57 meV higher than the first, and the third 297 meV higher. The closest fit to one threefold level has a split-off energy of 21 meV. That doesn't count as a value, since unrelated levels can fit so small an energy by chance.", "Without the coupling, the valence edge isn't a threefold level that lies clear of the other bands, so it gets no split-off energy.", "Spins at the valence edge: the band's two branches lie within 1 meV of each other. Near Γ they part by 2αk, with a linear coefficient α of 0.14 eV Å along [0 0 1], 0.09 along [1 0 0], and 0.06 at right angles to both. The spins point towards the point or away from it, in a radial pattern, one way where k lies along [0 0 1] and the other way where it lies across that. Their component along any one axis makes up at most 62% of their squared length, with each direction of k weighted by its splitting squared. Rashba's pattern makes up 0% of the spins' squared length, with the same weights.", "Spins at the conduction edge: the band's two branches lie within 1 meV of each other. Near Γ they part by 2αk, with a linear coefficient α of 0.13 eV Å along [1 0 0], 0.06 along [0 1 0], and next to nothing at right angles to both. The spins point towards the point or away from it, in a radial pattern, one way where k lies along [0 1 0] and the other way where it lies across that. Their component along any one axis makes up at most 82% of their squared length, with each direction of k weighted by its splitting squared. Rashba's pattern makes up 0% of the spins' squared length, with the same weights."]}, "run_times": {"this_property": ["r²SCAN+SOC single point with band energies (16 atoms, 24 k-points, with a search for the band edges over many further k-points): 2.2 min on 16 vCPUs (AMD EPYC)."]}}